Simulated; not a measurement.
{"formula": "CaPd5Bi2", "space_group": "Immm", "property": "plasma frequency and Fermi velocity", "method": {"name": "r²SCAN", "program": "The DFT code and BoltzTraP2 26.3.1", "known_error": "In our tests on 28 metals, its plasma frequencies missed the measured ones by 13% in the median and were mostly too high, most of all in the magnets Fe and FeSn, at 1.7 and 2.6 times the measured."}, "notes": ["BoltzTraP2 interpolated the bands from 578 irreducible k-points. The sums over the Fermi surface are at 300 K, without spin–orbit coupling. The plasma frequency is Drude's, unscreened. All electrons are taken to have one mean free path λ, which isn't calculated. Correlations that make electrons heavier are left out."], "structure": {"cell": {"a": 4.327, "b": 5.825, "c": 12.796}, "sites": [["Ca", "2a", 0, 0, 0], ["Pd", "2d", 0.5, 0, 0.5], ["Pd", "8l", 0, 0.2382, 0.3904], ["Bi", "4j", 0.5, 0, 0.2864]], "relaxed_in": "r²SCAN", "starting_structure": "a calculated one from the Alexandria database"}, "values": {"plasma_frequency_eV": 3.75, "rms_fermi_velocity_1e5_m_per_s": 4.83, "resistivity_times_mean_free_path_1e-16_ohm_m2": 18.6, "lowest_plasma_frequency_eV": 3.05, "highest_plasma_frequency_eV": 4.24, "resistivity_times_mean_free_path_along_best_axis_1e-16_ohm_m2": 15.4, "resistivity_times_mean_free_path_along_worst_axis_1e-16_ohm_m2": 23.2}, "ground_state": {"method": "r²SCAN", "program": "dft", "energy_above_hull_meV_per_atom": 48, "magnetic_order": "none"}, "notes_on_the_results": {"notes": ["The plasma frequency is 4.24 eV along a, 3.84 along c and 3.05 along b, with a root mean square of 3.75. On their own k-mesh, these sums have 0.46 states per eV and atom at the Fermi level.", "The resistivity times λ is 15.4 × 10⁻¹⁶ Ω m² along a, 18.7 along c and 23.2 along b, with a harmonic mean of 18.6."]}, "run_times": {"this_property": ["r²SCAN single point with band energies (8 atoms, 320 k-points, bands at 93 k-points): 23 s on 4 vCPUs (AMD EPYC).", "r²SCAN single point with band energies, 4 runs (8 atoms, 320 k-points): from 14 s (bands at 221 k-points) to 19 s (bands at 320 k-points) on 16 vCPUs (AMD EPYC), summing to 66 s.", "BoltzTraP2, band interpolation and Boltzmann transport, 3 runs (8 atoms, 6 bands): from 4 s (93 irreducible k-points) to 5 s (578 irreducible k-points) on 4 vCPUs (AMD EPYC), summing to 14 s.", "Together these used 20 vCPU-minutes."]}}